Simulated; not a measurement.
{"formula": "Mg2PdPt6", "space_group": "P4_2/mnm", "property": "optical response and colour of a metal", "method": {"name": "r²SCAN", "program": "dft", "known_error": "In our tests on 21 metals, its reflectance near 633 nm missed the measured one by 4 percentage points in the median, but by 19 to 28 in copper, TiN and AuAl₂, and in an earlier test by 38 in VN."}, "notes": ["The spectrum is that of independent particles, without local fields or spin–orbit coupling. The free electrons' damping isn't calculated, but taken as 0.1 eV. The transitions between bands are smeared by 0.1 eV, and their lifetimes, which would smooth peaks and dips, are left out.", "A reflectance is a flat surface's at normal incidence, and the colour is that of its mirror reflection in daylight. They and ε are means over polarisations. The film is free-standing and has that mean ε, and the sunlight is AM1.5G. The sphere is far smaller than the wavelength, and a value for a range is a mean over photon energy.", "The lowest plasmon is taken as the first energy at which ε₁ rises through zero with an ε₂ under 2, or under 5 if that zero is sharp."], "structure": {"cell": {"a": 8.382, "c": 3.919}, "sites": [["Mg", "4f", 0.3402, 0.3402, 0], ["Pd", "2a", 0, 0, 0], ["Pt", "4g", 0.3276, 0.6724, 0], ["Pt", "8i", 0.0119, 0.3337, 0]], "relaxed_in": "r²SCAN", "starting_structure": "a calculated one from the Alexandria database"}, "values": {"unscreened_plasma_energy_of_free_electrons_eV": 3.01, "least_unscreened_plasma_energy_over_polarisations_eV": 2.86, "polarisation_of_plasmon_and_onset": "none, as they are those of the mean ε", "lowest_plasmon_eV": null, "interband_onset_eV": null, "reflectance_percent": {"450 nm": 63, "550 nm": 66, "633 nm": 67, "650 nm": 67}, "permittivity_at_633_nm": {"ε1": -10, "ε2": 33}, "interband_ε2": {"0.5 eV": 89, "0.75 eV": 67, "1 eV": 58, "1.25 eV": 51, "1.5 eV": 44, "2 eV": 31, "3 eV": 14, "5 eV": 4.8}, "plasmonic_quality_−ε1/ε2_at_633_nm": 0.32, "colour_CIELAB": {"L*": 85, "a*": 0, "b*": 2, "C*": 2}, "sunlight_absorbed_by_an_opaque_piece_percent": 33, "daylight_through_a_10_nm_film_percent": 15, "width_of_hyperbolic_range_eV": 0.0, "absorption_of_a_small_sphere_in_water_um2_per_um3": {"400 to 700 nm": 12, "700 to 1350 nm": 3.1}, "mean_interband_ε2_from_800_to_2500_nm": 60}, "ground_state": {"method": "r²SCAN", "program": "dft", "energy_above_hull_meV_per_atom": 49, "magnetic_order": "none"}, "notes_on_the_results": {"notes": ["The free electrons' plasma energy is 3.01 eV (3.1 across c and 2.9 along c). The mean ε₁ first rises through zero at 0.46 eV, but with an ε₂ of 103 that is too damped to count as a plasmon. The mean ε has no plasmon up to 24 eV.", "The mean ε₂ of the transitions between bands is already over 1 at 0.3 eV, the lowest energy that is looked at, so no onset is given.", "At 633 nm, depending on the polarisation, it reflects 65% across c and 71% along c, a contrast of 6 points.", "The absorption of a small sphere of it in water has no strong, clear peak between 0.5 and 5 eV, but rises to 98 μm² per μm³ by 5 eV. The sphere's plasmon needs ε₁ near −3.5 and a small ε₂.", "From 6.10 eV to 6.41 eV, ε₁ is negative for one polarisation and positive for another, and that is the widest of several such stretches. But to count as hyperbolic it has to be larger in size than ε₂ in both, and no such range is 0.05 eV wide. Within that stretch it comes nearest at 6.20 eV, where ε is −0.15 + 4.6i across c and 0.16 + 4.8i along c."]}, "run_times": {"this_property": ["r²SCAN single point with independent-particle optics (18 atoms, 216 k-points, 302 bands, k·p interpolation between the k-points): 9.2 min on 4 vCPUs (Intel Xeon)."]}}